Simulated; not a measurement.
{"formula": "Sc5Zr4", "space_group": "I4/mmm", "property": "electric field gradients and quadrupole couplings", "method": {"name": "r²SCAN", "program": "dft", "known_error": "In our tests on 74 crystals, none a known magnet or with a U, 83 quadrupole couplings lay typically 10% from the measured ones, but small ones can be far off, and in four salts with nearly degenerate d orbitals Fe's Mössbauer splittings were mostly 1.6 to 3 times too large."}, "notes": ["The gradients are for atoms at rest. Vzz is the tensor's principal value of largest size. A coupling is the size of eQVzz/h, for the isotope's tabulated quadrupole moment Q (Stone, IAEA, INDC(NDS)-0833, 2021). A site's number counts its element's sites in the structure's order.", "The gradients are those of the magnetic state, whose order, uneven filling of the orbitals or slight distortion can give a site a gradient or an asymmetry that the structure's symmetry forbids. Where it makes a site's atoms differ, the largest is given. An NQR line leaves out the hyperfine field of that order, which would split it."], "caution": "Some of these results are doubtful; see the notes after them.", "structure": {"cell": {"a": 9.75, "c": 4.538}, "sites": [["Sc", "2a", 0, 0, 0], ["Sc", "8i", 0.3266, 0, 0], ["Zr", "8h", 0.3324, 0.3324, 0]], "relaxed_in": "r²SCAN", "starting_structure": "a calculated one from the Alexandria database"}, "values": {"sites": {"Sc1": {"Vzz_1e21_V_per_m2": -0.41, "asymmetry": 0.0, "Vzz_axis": "along c", "isotope": "45Sc", "quadrupole_coupling_size_MHz": 2.21, "highest_NQR_line_MHz": 0.473}, "Sc2": {"Vzz_1e21_V_per_m2": 0.93, "asymmetry": 0.96, "Vzz_axis": "at right angles to c (towards a neighbouring Sc)", "isotope": "45Sc", "quadrupole_coupling_size_MHz": 4.93, "highest_NQR_line_MHz": 0.952}, "Zr": {"Vzz_1e21_V_per_m2": 1.04, "asymmetry": 0.45, "isotope": "91Zr", "quadrupole_coupling_size_MHz": 4.42, "highest_NQR_line_MHz": 1.28}}}, "ground_state": {"method": "r²SCAN", "program": "dft", "energy_above_hull_meV_per_atom": 67, "magnetic_order": "antiferromagnetic"}, "notes_on_the_results": {"notes": ["At Zr, a coarser mesh of k-points may change the gradient by up to a quarter, or by 0.04 × 10²¹ V/m² where it is small.", "Where the asymmetry is near 1, Vzz's sign and axis say little.", "The remaining notes are on the crystal's structure and ground state.", "Only some starts reach its moments, and DFT often gives such a metal moments that the real one lacks, so this one's may not be real."]}, "run_times": {"this_property": ["r²SCAN single point with electric field gradients, 2 runs (18 atoms, spin-polarised): 35 s (275 k-points) and 60 s (448 k-points) on 16 vCPUs (AMD EPYC)."]}}